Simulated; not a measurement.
{"material": "P6₃/mmc Zr(10-10) on P-31m Ta₂N(10-10)", "family": "joints between two conductors", "design": {"substrate": "Ta2N", "film": "Zr", "fit": 1}, "method": "One abrupt interface between two stoichiometric slabs in vacuum, at 0 K, with the film strained to the substrate. Indices are on the axes of each space group's standard setting. Each crystal was relaxed beforehand in r²SCAN+rVV10 in VASP. The learned potential PET-MAD ranked its faces and endings, and with D3 chose the arrangement, and but for magnetic metals and some other magnets set the film's thinning and inner displacements and each slab's far face, which DFT holds as they are. r²SCAN+rVV10 in our DFT code (PAW, 480 eV, dipole correction) relaxed up to 6 Å on each side of the interface, and the same atoms of each slab alone, for up to three pairs of endings. The values are those of the pair with the highest work of separation less the cost of its two cuts, which is the potential's less what the bare slabs gain in DFT.", "check_against_measurements": {"summary": "The works were compared with published values for 30 pairs. The 6 pairs of solid elements, whose values rest on estimated surface energies, were 0.27 J/m² off (root mean square), but the 24 of a metal on a carbide, nitride or boride, mostly measured as liquid drops and then raised by 28% (the median by which the solid metals' calculated surface energies exceed their liquids' measured surface tensions), were 1.3 J/m² too high on average, and their differences hardly beat predicting none (1.15 against 1.26 J/m²). The work functions of 41 faces, nearly all of elements, were 0.31 eV off, and 0.11 eV too low on average. Works between other compounds, and the distance, are unchecked. About a fifth of the library was added after this comparison: most of its magnets, ordered alloys and semimetals, every crystal of over 24 atoms, and those with Pr, Nd or a noble gas.", "properties": {"work of separation": {"bar": "missed, with an error in a change of 1.18 J/m², against a bar of 0.45 and 1.44 for predicting no change", "least_change_taken_as_resolved": "1.45 J/m²"}, "contact potential": {"bar": "missed, with an error in a change of 0.41 eV, against a bar of 0.30 and 0.82 for predicting no change", "least_change_taken_as_resolved": "0.45 eV"}}}, "warnings": ["Nothing tests how far the two crystals would react in time, or whether this interface could be grown. Other faces, endings or oxygen contents can give very different values."], "substrate": {"formula": "Ta2N", "space_group": "P-31m", "lattice_lengths_A": [5.279, 5.279, 4.923], "face": "(10-10)", "cells_in_the_ending": 1, "outer_planes_before_relaxing": "Ta₂N, Ta₂N at 1.5 Å", "on_the_relaxed_bare_face": "each element's outermost atom lies at a depth of 0.0 Å for N and 0.1 Å for Ta", "bare_work_function_eV": 4.26}, "film": {"formula": "Zr", "space_group": "P6_3/mmc", "lattice_lengths_A": [3.236, 3.236, 5.14], "face": "(10-10)", "cells_in_the_ending": 1, "outer_planes_before_relaxing": "Zr, Zr at 0.9 Å, Zr at 2.8 Å", "note": "The lattice lengths are the unstrained crystal's, and the bare levels the strained film's.", "bare_work_function_eV": 3.92}, "fit": "3 cells of Zr(10-10) on 2 of Ta₂N(10-10), with [0001] along [1-210], in 52.0 Å² and 84 atoms; the film is strained by +2.7% and +1.4% in the plane and −1.3% along its normal", "values": {"work_of_separation_J_per_m2": 4.72, "shortest_distance_across_A": 2.14, "contact_potential_eV": -0.34}, "standard_errors": {}, "definitions": {"work_of_separation_J_per_m2": "The energy to part the interface into two relaxed slabs, with the film still strained.", "shortest_distance_across_A": "The shortest distance between an atom of the substrate and one of the film.", "contact_potential_eV": "The film's work function less the substrate's, on the bare faces that join."}, "search": ["the learned potential PET-MAD, with D3's dispersion, relaxed 32 placings, and has a work of separation of 4.81 J/m² for this one", "Ta₂N ends, before relaxing and in one cell of its face, in Ta₂N, Ta₂N at 1.5 Å", "Zr ends, before relaxing and in one cell of its face, in Zr, Zr at 0.9 Å, Zr at 2.8 Å"], "other_endings": [], "bonding": "shortest distance across 2.14 Å (Zr–N, the film's atom first); contacts within 1.17 times their covalent radii and 0.7 Å of both atoms' shortest: Zr–N 5.8 per nm² at 2.14–2.28 Å, Zr–Ta 15.4 per nm² at 2.85–3.34 Å", "structure": {"cell_A": [[0.0, 5.279, 0.0], [-9.846, 0.0, 0.0], [0.0, 0.0, 40.32]], "symbols": "Ta Ta N Ta Ta N Ta Ta N Ta Ta N Ta Ta N Ta Ta N Ta Ta N Ta Ta N Ta Ta N Ta Ta N Ta Ta N Ta Ta N Ta Ta N Ta Ta N Ta Ta N Ta Ta N Ta Ta N Ta Ta N Zr Zr Zr Zr Zr Zr Zr Zr Zr Zr Zr Zr Zr Zr Zr Zr Zr Zr Zr Zr Zr Zr Zr Zr Zr Zr Zr Zr Zr Zr", "substrate_atoms": 54, "positions_from_the_learned_potential_A": [[-3.5, 4.35, 7.5], [-1.43, 0.93, 7.5], [-2.46, 2.64, 7.35], [-1.21, 3.54, 8.88], [-3.71, 1.74, 8.88], [-4.92, 0.0, 8.81], [-1.22, 0.86, 10.41], [-3.71, 4.42, 10.41], [-2.46, 2.64, 10.4], [-3.7, 1.77, 11.94], [-1.22, 3.51, 11.94], [-2.46, 5.28, 11.93], [-1.21, 0.88, 13.46], [-3.71, 4.4, 13.46], [-4.92, 2.64, 13.46], [-1.22, 3.51, 14.98], [-3.71, 1.76, 14.98], [-2.46, 0.0, 14.98], [-3.71, 4.41, 16.49], [-1.21, 0.87, 16.49], [-2.46, 2.64, 16.53], [-1.15, 3.48, 18.05], [-3.77, 1.79, 18.05], [-4.95, 0.01, 18.05], [-1.36, 0.84, 19.41], [-3.57, 4.43, 19.41], [-2.46, 2.64, 19.42], [-8.42, 4.35, 7.5], [-6.36, 0.93, 7.5], [-7.39, 2.64, 7.35], [-6.13, 3.54, 8.88], [-8.64, 1.74, 8.88], [-0.0, 0.0, 8.81], [-6.14, 0.86, 10.41], [-8.64, 4.42, 10.41], [-7.38, 2.64, 10.4], [-8.63, 1.77, 11.94], [-6.14, 3.51, 11.94], [-7.38, 5.28, 11.93], [-6.14, 0.88, 13.46], [-8.63, 4.4, 13.46], [0.0, 2.64, 13.46], [-6.14, 3.51, 14.98], [-8.63, 1.76, 14.98], [-7.38, 0.0, 14.98], [-8.64, 4.41, 16.49], [-6.14, 0.87, 16.49], [-7.38, 2.64, 16.51], [-6.13, 3.51, 18.04], [-8.64, 1.77, 18.04], [-9.82, 5.27, 18.05], [-6.29, 0.79, 19.56], [-8.48, 4.49, 19.55], [-7.38, 2.64, 19.55], [-0.82, 5.26, 32.97], [-9.02, 2.63, 32.23], [-9.02, 5.28, 30.39], [-7.38, 2.64, 29.6], [-0.81, 5.27, 27.69], [-9.01, 2.63, 26.81], [-9.03, 5.27, 24.97], [-7.38, 2.64, 24.06], [-0.75, 5.06, 22.12], [-8.94, 2.17, 21.14], [-4.1, 5.26, 32.97], [-2.46, 2.63, 32.23], [-2.45, 5.28, 30.39], [-0.81, 2.64, 29.6], [-4.09, 5.27, 27.69], [-2.45, 2.63, 26.81], [-2.46, 5.28, 24.85], [-0.71, 2.56, 24.07], [-4.18, 0.24, 22.11], [-2.45, 2.65, 21.54], [-7.38, 5.26, 32.97], [-5.74, 2.63, 32.23], [-5.73, 5.28, 30.39], [-4.09, 2.64, 29.6], [-7.37, 5.27, 27.69], [-5.73, 2.63, 26.81], [-5.73, 0.0, 24.97], [-4.19, 2.72, 24.07], [-7.39, 0.0, 22.37], [-5.83, 3.12, 21.14]], "relaxed_positions_A": [[-3.5, 4.35, 7.5], [-1.43, 0.93, 7.5], [-2.46, 2.64, 7.35], [-1.21, 3.54, 8.88], [-3.71, 1.74, 8.88], [-4.92, 0.0, 8.81], [-1.22, 0.86, 10.41], [-3.71, 4.42, 10.41], [-2.46, 2.64, 10.4], [-3.7, 1.77, 11.94], [-1.22, 3.51, 11.94], [-2.46, 5.28, 11.93], [-1.21, 0.88, 13.46], [-3.71, 4.4, 13.46], [-4.92, 2.64, 13.46], [-1.22, 3.52, 14.99], [-3.7, 1.76, 14.99], [-2.46, -0.0, 14.98], [-3.72, 4.4, 16.5], [-1.21, 0.87, 16.5], [-2.46, 2.64, 16.52], [-1.16, 3.48, 18.07], [-3.77, 1.79, 18.07], [-4.95, 0.01, 18.05], [-1.34, 0.84, 19.42], [-3.58, 4.44, 19.42], [-2.46, 2.64, 19.43], [-8.42, 4.35, 7.5], [-6.36, 0.93, 7.5], [-7.39, 2.64, 7.35], [-6.13, 3.54, 8.88], [-8.64, 1.74, 8.88], [-0.0, 0.0, 8.81], [-6.14, 0.86, 10.41], [-8.64, 4.42, 10.41], [-7.38, 2.64, 10.4], [-8.63, 1.77, 11.94], [-6.14, 3.51, 11.94], [-7.38, 5.28, 11.93], [-6.14, 0.88, 13.46], [-8.63, 4.4, 13.46], [0.0, 2.64, 13.46], [-6.14, 3.51, 14.98], [-8.63, 1.77, 14.98], [-7.38, -0.0, 14.98], [-8.64, 4.4, 16.5], [-6.13, 0.87, 16.5], [-7.38, 2.64, 16.5], [-6.14, 3.52, 18.05], [-8.63, 1.76, 18.05], [-9.82, 5.27, 18.05], [-6.29, 0.8, 19.57], [-8.48, 4.48, 19.57], [-7.38, 2.64, 19.55], [-0.83, 5.27, 33.0], [-9.03, 2.64, 32.26], [-9.03, 5.29, 30.42], [-7.39, 2.65, 29.63], [-0.82, 5.28, 27.73], [-9.02, 2.64, 26.84], [-9.03, 5.28, 25.01], [-7.38, 2.64, 24.12], [-0.71, 5.05, 22.12], [-8.95, 2.14, 21.12], [-4.11, 5.27, 33.0], [-2.47, 2.64, 32.26], [-2.46, 5.29, 30.42], [-0.82, 2.65, 29.63], [-4.1, 5.28, 27.73], [-2.46, 2.64, 26.84], [-2.46, 5.28, 24.84], [-0.71, 2.59, 24.09], [-4.21, 0.23, 22.12], [-2.46, 2.64, 21.57], [-7.39, 5.27, 33.0], [-5.75, 2.64, 32.26], [-5.74, 5.29, 30.42], [-4.1, 2.65, 29.63], [-7.38, 5.28, 27.73], [-5.74, 2.64, 26.84], [-5.73, 0.0, 25.01], [-4.21, 2.7, 24.09], [-7.38, 0.0, 22.38], [-5.82, 3.14, 21.12]], "largest_force_eV_per_A": 0.029}, "run_times": ["structure search with the learned potential PET-MAD and D3 (84 atoms): 120 s on 16 vCPUs (AMD EPYC).", "r²SCAN+rVV10 relaxation of a slab in our DFT code, 3 runs (30 to 84 atoms): 75 to 217 s each on 16 vCPUs (Intel Xeon).", "r²SCAN+rVV10 single point of a slab in our DFT code, 3 runs (30 to 84 atoms): 45 to 268 s each on 16 vCPUs (Intel Xeon)."]}